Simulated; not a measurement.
{"formula": "HfZrSe6", "space_group": "Pm", "property": "spin–orbit splittings at the band edges", "method": {"name": "r²SCAN with spin–orbit coupling", "program": "dft", "known_error": "In our tests on 11 semiconductors with no atom heavier than tellurium, r²SCAN's split-off energies were typically 5% under the measured ones (in Carrier and Wei, arXiv:cond-mat/0403409), while its gaps are usually too narrow, and its spin splittings have had only one test against measurement (Sakano et al., arXiv:1205.3005)."}, "notes": ["The bands, and so the gap, were made self-consistent with spin–orbit coupling, with no atom moved.", "Coordinates of k are in the reciprocal axes of the conventional cell."], "caution": "Some of these results are doubtful; see the notes after them.", "values": {"r²SCAN_gap_without_the_coupling_eV": 0.58, "r²SCAN_gap_with_the_coupling_eV": 0.49, "valence_top_at": "Γ", "conduction_bottom_at": "near k = (0.5, 0.06, −0.01)", "valence_spin_splitting_meV": 0, "valence_spin_splitting_coefficient_α_eV_Å": 0.06, "conduction_spin_splitting_meV": 3, "conduction_spin_splitting_coefficient_α_eV_Å": "under 0.05"}, "structure": {"cell": {"a": 5.421, "b": 3.744, "c": 9.48, "beta": 97.62}, "sites": [["Hf", "1a", 0, 0, 0], ["Zr", "1b", 0.4282, 0.5, 0.687], ["Se", "1a", 0.1682, 0, 0.5161], ["Se", "1a", 0.4775, 0, 0.8987], ["Se", "1a", 0.6003, 0, 0.5107], ["Se", "1b", 0.26, 0.5, 0.1687], ["Se", "1b", 0.8263, 0.5, 0.174], ["Se", "1b", 0.9518, 0.5, 0.7913]], "relaxed_in": "r²SCAN+rVV10", "starting_structure": "a calculated one from the Open Quantum Materials Database"}, "ground_state": {"method": "r²SCAN+rVV10", "program": "dft", "energy_above_hull_meV_per_atom": 0, "magnetic_order": "none"}, "notes_on_the_results": {"notes": ["r²SCAN's gap with the coupling, 0.49 eV, is well under HSE06's with spin–orbit coupling, 0.88, which can make the spin splittings many times too large.", "Without the coupling, neither edge is a threefold level that lies clear of the other bands, so no split-off energy is given.", "Spins at the valence edge: the band's two branches lie within 1 meV of each other. Near Γ they part by 2αk, with a linear coefficient α of 0.06 eV Å roughly along [1 0 0], under 0.05 along [0 1 0], and next to nothing at right angles to both. The spins mix Rashba's pattern with Dresselhaus's. Their component along any one axis makes up at most 81% of their squared length, with each direction of k weighted by its splitting squared. But the spin–orbit field that splits the branches keeps less to one axis than the spins do, since they follow it more fully along some axes than along others. The field's share, which is the largest α² over the sum of α² along α's three principal axes, is 70%, and counts as the overall share. Rashba's pattern makes up 63% of the spins' squared length, with the same weights.", "Spins at the conduction edge: the band's two branches lie 2.7 meV apart. The edge lies 0.093 Å⁻¹ from the zone-boundary point k = (0.5, 0, 0), where time reversal makes them meet, and under 1 meV lower than the band there. Near that point they have no splitting that is linear in k, or one with a coefficient under 0.05 eV Å. The fit gives about 0.031, which is too small to be resolved here.", "The remaining notes are on the crystal's structure and ground state.", "At its size, the gap in r²SCAN+rVV10 is typically 20 to 40% too narrow, by our tests, and can be under half the real one."]}, "run_times": {"this_property": ["r²SCAN single point, 2 runs (8 atoms): 14 s (48 k-points) and 33 s (210 k-points) on 4 vCPUs (AMD EPYC).", "r²SCAN single point with band energies (8 atoms, 126 k-points, bands at 191 k-points): 15 s on 16 vCPUs (AMD EPYC).", "r²SCAN single point with band energies, 2 runs (8 atoms, 126 k-points): 21 s (bands at 19 k-points) and 25 s (bands at 24 k-points) on 4 vCPUs (AMD EPYC).", "r²SCAN+SOC single point with band energies (8 atoms, 80 k-points, with a search for the band edges over many further k-points): 61 s on 16 vCPUs (AMD EPYC).", "Together these used 26 vCPU-minutes."]}}